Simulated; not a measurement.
{"formula": "SnP3O9", "space_group": "P312", "property": "elastic stiffness", "method": {"name": "r²SCAN, from the stresses under small strains with the atoms relaxed, at 0 K", "program": "dft", "known_error": "In our tests of r²SCAN on semiconductors and insulators without moments, the bulk modulus was typically 6% from the measured one (167 crystals), and the shear modulus 4%, mostly too high (57)."}, "notes": ["The values leave out spin–orbit coupling.", "The remaining notes are on the crystal's structure and ground state.", "The gap in r²SCAN is typically 20 to 30% too narrow, by our tests."], "caution": "Some of these results are doubtful; see the notes after them.", "structure": {"cell": {"a": 6.854, "c": 10.44}, "sites": [["Sn", "1a", 0, 0, 0], ["Sn", "1b", 0, 0, 0.5], ["P", "6l", 0.1238, 0.3957, 0.2786], ["O", "6l", 0.0542, 0.3056, 0.1485], ["O", "6l", 0.102, 0.4881, 0.6963], ["O", "6l", 0.2443, 0.0014, 0.39]], "relaxed_in": "r²SCAN", "starting_structure": "a calculated one from the Materials Project"}, "values": {"bulk_modulus_GPa": null, "shear_modulus_GPa": null, "young_modulus_GPa": null, "poisson_ratio": null, "elastically_stable": null, "elastic_constants_GPa": null, "density_g_per_cm3": 2.78}, "ground_state": {"method": "r²SCAN", "program": "dft", "energy_above_hull_meV_per_atom": 34, "magnetic_order": "none"}, "notes_on_the_results": {"notes": ["A strain of about 1% moves atoms by up to 0.46 Å, too far for the stresses to be taken as linear in it, so there are no reliable elastic constants. The crystal is very soft along that motion, or unstable. Atoms of the site O3, counting that element's sites in the structure's order, move furthest, one of them roughly along [101], under the strain ε₃ = −1%, ε₅ = +1.5% (x along a and y in the plane of a and b).", "A linear fit to the stresses all the same gives, in GPa, C₁₁ = 50.0, C₁₂ = 14.4, C₁₃ = 14.7, C₃₃ = 43.2, C₄₄ = −11.4, C₁₅ = 2.4 (atoms relaxed under strains of about 1%, x along a and y in the plane of a and b). By those the crystal would be mechanically unstable, but such a fit can't show that it is. These numbers may be far off, and don't count as results.", "The remaining notes are on the crystal's structure and ground state.", "Learned potentials relaxed some other structures of this formula and put them higher, and DFT didn't calculate them, so one may still be lower."]}, "run_times": {"this_property": ["r²SCAN relaxation in a fixed cell for the elastic constants, 4 runs (26 atoms, 48 k-points): from 45 s (9 steps) to 92 s (11 steps) on 16 vCPUs (AMD EPYC), summing to 4.0 min."]}}